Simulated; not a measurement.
{"formula": "CH3OSCl", "space_group": "P2_1/c", "property": "relaxed structure and formation energy", "method": {"name": "r²SCAN+rVV10", "program": "dft", "known_error": "On molecular and organic crystals with hydrogen in our tests, none with a Hubbard U, it put 14 formation energies 0.1 eV per atom below their measured enthalpies, and made volumes 5% too small, on average. Its competing phases and elements may have used any of our builds. Put on one zero, their energies agreed within 0.13 meV per atom in nine of ten, but about one magnetic run in fifty ended in another state."}, "notes": ["A learned potential took the relaxation's first steps, and DFT finished it. No distortion of lower symmetry was looked for, except any that an order of spins or orbitals brings, so the crystal may be unstable against one.", "The hull is built from a list of measured and predicted phases of these elements, in the same method. Most of those were relaxed by a learned potential and then loosely by DFT, which in a few left the potential's cell as it was.", "The formation energy leaves out zero-point energy, which matters with so much hydrogen.", "The cohesive energy is relative to free atoms, and not to free molecules.", "An organic compound can lie far above the hull and still keep, since its bonds change only over high barriers.", "A label such as H1 counts that element's sites, in the structure's order.", "The formation energy is relative to graphite, H₂ molecules, O₂ molecules, orthorhombic S₈ and Cl₂ molecules.", "Our list of phases has no other structure of this formula, so none was compared.", "In a crystal of molecules, the gap in r²SCAN+rVV10 was typically 35 to 45% narrower than by G₀W₀ in our tests."], "values": {"formation_energy_eV_per_atom": -0.428, "energy_above_hull_meV_per_atom": 264, "cohesive_energy_eV_per_atom": 3.56, "band_gap_eV": 2.33, "gap_is_direct": true, "least_direct_gap_eV": 2.33, "density_g_per_cm3": 1.79, "volume_Å3_per_atom": 13.05, "magnetic_order": "none", "dimensions_of_bonding": 0, "is_polar": false, "nearest_neighbours_Å": {"C–H": 1.09, "O–S": 1.47, "S–Cl": 2.16}, "neighbours": {"C": "3 H at 1.09 Å and 1 S at 1.78 Å", "H1, H2 and H3": "1 C at 1.09 Å", "O": "1 S at 1.47 Å", "S": "1 O at 1.47 Å, 1 C at 1.78 Å (O–S–C 106°) and 1 Cl at 2.16 Å", "Cl": "1 S at 2.16 Å"}, "lowest_mixture_of_other_formulas": [{"formula": "(H3O)Cl", "space_group": "R3m", "share_of_atoms": 0.714, "formation_energy_eV_per_atom": -0.969, "structure_is_from": "the Materials Project"}, {"formula": "C", "share_of_atoms": 0.143}, {"formula": "S", "share_of_atoms": 0.143}], "energy_above_that_mixture_meV_per_atom": 264}, "structure": {"cell": {"a": 5.188, "b": 8.077, "c": 10.171, "beta": 121.02}, "sites": [["C", "4e", 0.1266, 0.1502, 0.4001], ["H", "4e", 0.0006, 0.7359, 0.0722], ["H", "4e", 0.1772, 0.0356, 0.4649], ["H", "4e", 0.3338, 0.2069, 0.4186], ["O", "4e", 0.1634, 0.7368, 0.8789], ["S", "4e", 0.0857, 0.6025, 0.2997], ["Cl", "4e", 0.4789, 0.5139, 0.3004]], "relaxed_in": "r²SCAN+rVV10", "before_relaxation": {"source": "a calculated one from the Materials Project", "space_group": "P2_1/c", "cell": {"a": 5.41, "b": 8.532, "c": 10.442, "beta": 121.16}, "sites": [["C", "4e", 0.1169, 0.1493, 0.3948], ["H", "4e", 0.0044, 0.7292, 0.0755], ["H", "4e", 0.1634, 0.0371, 0.4544], ["H", "4e", 0.3182, 0.2035, 0.4144], ["O", "4e", 0.1765, 0.7368, 0.8791], ["S", "4e", 0.0943, 0.6091, 0.3026], ["Cl", "4e", 0.4627, 0.5163, 0.2985]]}}, "notes_on_the_results": {"notes": ["The strongest bonds, judged by their lengths, form separate CH₃OSCl groups, and the shortest contact between those is H–O at 2.36 Å. Between atoms other than H it is C–O at 3.15 Å.", "No moments survive from a start with parallel spins.", "The band gap is direct, at the zone-boundary point k = (0.5, 0, −1). Here k is in the reciprocal axes of the conventional cell."]}, "run_times": {"relaxation_and_ground_state": ["r²SCAN+rVV10 single point (28 atoms, 24 k-points, spin-polarised): 7 s on 16 vCPUs (Intel Xeon).", "r²SCAN+rVV10 relaxation, 2 runs (28 atoms): 13 s (112 k-points, 2 steps) and 15 s (24 k-points, 15 steps) on 16 vCPUs (Intel Xeon).", "r²SCAN+rVV10 single point with band energies, 3 runs (28 atoms, 24 k-points): from 7 s (bands at 17 k-points) to 13 s (bands at 71 k-points) on 16 vCPUs (Intel Xeon), summing to 29 s.", "Together these used 17 vCPU-minutes."]}}